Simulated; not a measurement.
{"formula": "Sr4GeSi", "space_group": "R-3m", "property": "refractive index and optical absorption", "method": {"name": "r²SCAN by independent particles, moved to HSE06's gap, without excitons, local fields, phonons or spin–orbit coupling", "program": "dft", "known_error": "In our tests on 54 crystals with direct gaps over 1.2 eV, it missed the refractive index measured below the gap by 3% on average, while Abbe numbers were about a quarter too high, and absorption near the edge was often only half the measured."}, "notes": ["Coordinates of k are in the reciprocal axes of the conventional cell."], "caution": "Some of these results are doubtful; see the notes after them.", "values": {"refractive_index_at_long_wavelengths": 3.15, "electronic_permittivity": 9.93, "refractive_index_at_589_nm": 3.88, "refractive_index_at_589_nm_by_polarisation": {"across c": 3.88, "along c": 3.89}, "birefringence_at_long_wavelengths": 0.0, "birefringence_at_589_nm": 0.005, "abbe_number": null, "onset_of_direct_absorption_at_1_per_μm_eV": 0.77, "onset_above_band_gap_eV": 0.01, "onset_of_direct_absorption_at_10_per_μm_eV": 2.08, "direct_absorption_at_589_nm_per_μm": 12, "efficiency_of_an_ideal_solar_cell_0.5_μm_thick_by_direct_absorption_percent": 24.8}, "structure": {"cell": {"a": 5.401, "c": 26.456}, "sites": [["Sr", "6c", 0, 0, 0.1251], ["Sr", "6c", 0, 0, 0.3751], ["Ge", "3a", 0, 0, 0], ["Si", "3b", 0, 0, 0.5]], "relaxed_in": "r²SCAN", "starting_structure": "a guess, made by putting other elements into another crystal's structure, and relaxing or resizing it with learned potentials"}, "ground_state": {"method": "r²SCAN", "program": "dft", "energy_above_hull_meV_per_atom": 7, "magnetic_order": "none"}, "notes_on_the_results": {"notes": ["Every transition is moved up by 0.22 eV, which makes the least direct gap 0.76 eV, as in HSE06. That is also its band gap.", "The transition across r²SCAN's least direct gap, at the zone-boundary point k = (0, 0.5, 1), is weak: its Kane energy 2|p|²/m is 0.34 eV, as a mean over polarisations. That is summed over the 2 transitions within about 0.03 eV of the lowest. The first transition at that point whose mean Kane energy is 1 eV or more lies 1.32 eV higher.", "Up to 8 eV, the mean ε₂, smoothed by 0.1 eV, has peaks of 4.0 at 1.3 eV, 14 at 2.7 eV, 15 at 3.5 eV and 7.3 at 4.8 eV.", "Light of 589 nm lies above the direct gap, so the index there is the real part of a complex one, which we haven't tested and which can change fast with the wavelength. The mean index rises by 0.5721 from 656 to 486 nm, for an Abbe number of 5.0, which doesn't count, since the crystal absorbs at or near those wavelengths.", "Sunlight (AM1.5G) offers 57.0 mA/cm² above the band gap of 0.76 eV, of which a film 500 nm thick on a mirror, with no reflection at its front, absorbs 56.0. With only the radiative loss of a perfect absorber with that gap, a film's efficiency would be 24.8%.", "The onsets share the error of HSE06's gap. In our tests on 27 semiconductors to which it gave under 1 eV, HSE06 missed the measured gap by 0.2 eV on average.", "The remaining notes are on the crystal's structure and ground state.", "At its size, the gap in r²SCAN is typically 20 to 40% too narrow, by our tests, and can be under half the real one."]}, "run_times": {"this_property": ["HSE06 single point with band energies (6 atoms, 64 k-points, bands at 1 k-point): 12 s on 16 vCPUs (AMD EPYC).", "r²SCAN single point with independent-particle optics (6 atoms, 196 k-points, 88 bands, k·p interpolation between the k-points): 30 s on 4 vCPUs (AMD EPYC).", "r²SCAN single point with independent-particle optics (6 atoms, 196 k-points, 1 k-point for the optics, 31 empty bands): 10 s on 4 vCPUs (AMD EPYC).", "Together these used 5.9 vCPU-minutes."]}}